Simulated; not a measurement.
{"formula": "Co2B", "space_group": "I4/mcm", "property": "relaxed structure and ground state", "method": {"name": "optB88-vdW", "program": "VASP 6.6.1", "in_general": "The crystal is relaxed with density functional theory in VASP, a plane-wave PAW code, using optB88-vdW, a nonlocal van der Waals functional, with spin. DFT starts from a learned potential's guess (PET-MAD or PET-OMat) where that lies near the starting structure, and from the starting structure too where the guess goes far. A few collinear magnetic orders are tried wherever a moment survives, and the relaxation keeps the starting symmetry unless such an order lowers it. All this is at 0 K, for perfectly ordered crystals, without zero-point energy, spin–orbit coupling or a Hubbard U. VASP gives the energies, forces and stresses, and our own optimiser moves the atoms and the cell, with the stress corrected for the finite cutoff.", "caveats": ["This functional's exchange is a GGA's, which makes a magnetic insulator's gap far too narrow, or closes it. In our test rev-vdW-DF2 gave NiCl₂ 1.0 eV, where HSE06 gave 4.2."]}, "notes": ["This functional's exchange is a GGA's, which makes a magnetic insulator's gap far too narrow, or closes it. In our test rev-vdW-DF2 gave NiCl₂ 1.0 eV, where HSE06 gave 4.2."], "structure": {"cell": {"a": 4.946, "c": 4.27}, "sites": [["Co", "8h", 0.1681, 0.6681, 0], ["B", "4a", 0, 0, 0.25]], "relaxed_in": "optB88-vdW", "starting_structure": "a measured one from the Crystallography Open Database", "before_relaxation": {"space_group": "I4/mcm", "cell": {"a": 5.016, "c": 4.22}, "sites": [["Co", "8h", 0.1663, 0.6663, 0], ["B", "4a", 0, 0, 0.25]]}}, "values": {"volume_Å3_per_atom": 8.7, "density_g_per_cm3": 8.18, "formation_energy_eV_per_atom": -0.195, "band_gap_eV": 0.0, "magnetic_order": "ferromagnetic", "net_spin_moment_μB_per_formula_unit": 1.98, "largest_atomic_spin_moment_μB": 1.03}, "measured": ["Measured at an unlisted temperature: a = 5.016 Å and c = 4.220 Å (Anisotropy in single-crystal refractory compounds, Proceedings of an international symposium 1, 3, 1968; COD 1511063). The relaxed volume is 1.6% smaller. In the measured cell, the relaxed fractional coordinates put every atom within 0.02 Å of its measured place."], "notes_on_the_results": {"notes": ["Relaxed Co₂B: space group I4/mcm, 6 atoms in the primitive cell, 8.70 Å³ per atom, 8.18 g/cm³", "Neighbours: Co has 4 B at 2.13 Å and 11 Co at 2.35 to 2.71 Å. B has 8 Co at 2.13 Å and 2 B at 2.13 Å.", "Formation energy: −0.195 eV per atom, from ferromagnetic hcp Co (space group P6_3/mmc) and α-rhombohedral B (space group R-3m).", "Magnetism: ferromagnetic, with a net moment of 1.98 μB per formula unit (μ₀M = 0.884 T). The moments within atomic spheres, whose radii are about 0.4 of each atom's shortest bond and so grow with it, are Co 1.03, B −0.05 μB.", "This is the lowest state found from 11 collinear starts. On the structure relaxed from parallel spins, rougher runs with fewer k-points give the states these energies in meV per Co, by the share of Co–Co pairs that are opposed: parallel, 0; none at 2.35 Å, half at 2.42 Å and half at 2.60 Å, +38; none at 2.35 Å, half at 2.42 Å and none at 2.60 Å, +42; none at 2.35 Å, none at 2.42 Å and all at 2.60 Å (0.7 μB on Co), +52; all at 2.35 Å, none at 2.42 Å and half at 2.60 Å (0.7 μB on Co), +64. With each relaxed and with the full k-points, the best other state lies 30 meV per Co higher. The list leaves out further states, from +63 up.", "Band gap (optB88-vdW): none, so it is a metal. The density of states at the Fermi level, averaged over about 0.1 eV, is 1.00 per eV per atom. Its spin polarisation is 48%, in favour of the minority spin."]}, "run_times": {"this_calculation": ["VASP, optB88-vdW single point, 14 runs: from 31 s (6 atoms, 8×8×8 k-mesh, light settings) to 7.8 min (12 atoms, 256 k-points, spin-polarised, light settings) on 16 vCPUs, summing to 38 min.", "VASP, optB88-vdW single point (24 atoms, 128 k-points, spin-polarised, light settings): 5.2 min on 32 vCPUs (AMD EPYC).", "The learned potential PET-OMat, finite-difference Hessian to precondition DFT's relaxation, 4 runs: from 9 s (6 atoms) to 10 s (12 atoms) on 4 vCPUs (AMD EPYC), summing to 38 s.", "VASP, optB88-vdW relaxation, 5 runs (spin-polarised): from 2.7 min (6 atoms, 360 k-points, 3 steps) to 15 min (12 atoms, 180 k-points, 4 steps) on 16 vCPUs, summing to 44 min.", "VASP, optB88-vdW single point with band energies (6 atoms, 864 k-points, bands at 216 k-points, spin-polarised): 3.1 min on 16 vCPUs (Intel Xeon).", "Together these used 26 vCPU-hours."]}}